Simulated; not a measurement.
{"formula": "MnFe3", "space_group": "Imm2", "property": "electric field gradients and quadrupole couplings", "method": {"name": "r²SCAN", "program": "dft", "known_error": "In our tests on 74 crystals, none a known magnet or with a U, 83 quadrupole couplings lay typically 10% from the measured ones, but small ones can be far off, and in four salts with nearly degenerate d orbitals Fe's Mössbauer splittings were mostly 1.6 to 3 times too large."}, "notes": ["The gradients are for atoms at rest. Vzz is the tensor's principal value of largest size. A coupling is the size of eQVzz/h, for the isotope's tabulated quadrupole moment Q (Stone, IAEA, INDC(NDS)-0833, 2021). A site's number counts its element's sites in the structure's order.", "The gradients are those of the magnetic state, whose order, uneven filling of the orbitals or slight distortion can give a site a gradient or an asymmetry that the structure's symmetry forbids. Where it makes a site's atoms differ, the largest is given. An NQR line leaves out the hyperfine field of that order, which would split it.", "The remaining notes are on the crystal's structure and ground state.", "r²SCAN puts the magnetic metals Cr, Fe and Co too low in energy beside many of their compounds, so one that has been made can seem unstable, most of all where that element is among its competing phases.", "r²SCAN can give a metal moments that are too large, or that the real one lacks, and can choose the wrong order."], "caution": "Some of these results are doubtful; see the notes after them.", "values": {"sites": {"Mn": {"Vzz_1e21_V_per_m2": 2.42, "asymmetry": 0.64, "Vzz_axis": "along a (towards a neighbouring Mn)", "isotope": "55Mn", "quadrupole_coupling_size_MHz": 19.3, "highest_NQR_line_MHz": 5.42}, "Fe1": {"Vzz_1e21_V_per_m2": 0.35, "asymmetry": 0.2}, "Fe2": {"Vzz_1e21_V_per_m2": -1.59, "asymmetry": 0.45}}}, "structure": {"cell": {"a": 2.493, "b": 8.618, "c": 4.78}, "sites": [["Mn", "2a", 0, 0, 0], ["Fe", "2b", 0, 0.5, -0.0113], ["Fe", "4d", 0, 0.2489, 0.7126]], "relaxed_in": "r²SCAN", "starting_structure": "a calculated one from the Alexandria database"}, "ground_state": {"method": "r²SCAN", "program": "dft", "energy_above_hull_meV_per_atom": 157, "magnetic_order": "ferromagnetic"}, "notes_on_the_results": {"notes": ["By Löwdin's projections, Mn's d orbitals hold 5.76 electrons, and dxy + dx²−y² − (dxz + dyz)/2 − dz² is +0.03, with z along the axis of Vzz. These counts move charge from anions to cations, so they compare only between sites with like neighbours, and to about 0.03 electron. A positive imbalance makes Vzz more positive, but uneven p orbitals, which aren't counted, often outweigh it.", "At Fe1 and Fe2, a coarser mesh of k-points may change the gradient by up to a quarter, or by 0.04 × 10²¹ V/m² where it is small.", "The remaining notes are on the crystal's structure and ground state.", "Another structure of this formula, one from the Materials Project in space group P4/mmm, lies 78 meV per atom below the crystal."]}, "run_times": {"this_property": ["r²SCAN single point with electric field gradients, 2 runs (4 atoms, spin-polarised): 91 s (7,776 k-points) and 2.4 min (21,952 k-points) on 16 vCPUs.", "r²SCAN single point (4 atoms, 4,096 k-points, spin-polarised): 48 s on 16 vCPUs (AMD EPYC).", "Together these used 76 vCPU-minutes."]}}